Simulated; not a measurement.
{"material": "Pd₂Si on BP(001)", "family": "semiconductors under one contact", "design": {"semiconductor": "BP", "face": "(001)", "contact": "Pd2Si"}, "name": "Pd₂Si on BP(001)", "semiconductor": "BP", "semiconductor_face": "(001)", "contact": "Pd2Si", "contact_structure": "Fe₂P type", "contact_space_group": "P-62m", "spin": "none, so any magnetic order is left out", "terminating_element": null, "segregated_element": null, "method": "Periodic cells of alternating semiconductor and contact, each with two interfaces and its own orientation of the contact, which takes the strain. The learned potential PET-MAD chose each cell's endings and arrangement. Our DFT code then relaxed all but the semiconductor's middle in r²SCAN (PAW, 480 eV). A barrier joins r²SCAN's Fermi level to the bulk's HSE06 band edges through the electrostatic potential in that middle, with spin–orbit coupling in the valence edge. It and the interface energy are means of the cell's two interfaces. The interface energy is against the bulk semiconductor and the strained contact, whose strain energy is the learned potential's, at the chemical potentials given, which are in the middle of any range that is left free, and against the pure element for any added atoms. That with no reservoir has each cell at the potentials that favour it least, of those that the two crystals allow. A relaxation has settled once its forces are under 0.12 eV/Å and the next step promises under 0.03 eV, or once they are under 0.35 eV/Å and two steps have gained under 0.03 eV.", "check_against_measurements": {"summary": "The calculated electron barriers were compared with 84 published values, for cleanly laid metals and a few silicides on 16 semiconductors, and their difference between two semiconductors under one contact was 0.42 eV off (root mean square), or 0.38 eV without two partly finished cases. Diamond, SiC, GaN and ZnO were then set aside, as their barriers had been 0.6 to 1.2 eV off in separate checks of changing the contact, and on the other eleven it was 0.30 eV off, against 0.58 eV for predicting none, with barriers that were 0.16 eV too low on average, and nearly 0.4 eV on ZnS, ZnTe and CdTe. The difference between two contacts on one III–V crystal was worse than predicting none, and so was that between two nitrides or other such compounds on Si or Ge. On Ge, counting a later comparison, six of the seven contacts that were calculated under 0.35 eV measure 0.49 to 0.60. The ordered alloys, InAs, GaSb, AlSb, AlP, BP, BAs, BeTe, CdSe, the polar faces of CdS, compound contacts on any of these but Si and Ge, hole barriers, interface energies and the effect of changing the face are unchecked.", "properties": {"electron barrier": {"bar": "missed, with an error in a change of 0.42 eV, against a bar of 0.40 and 1.50 for predicting no change, once two partly finished cases are counted", "least_change_taken_as_resolved": "0.45 eV"}}, "failed": {"a barrier's change between two contacts on one III–V crystal": "an error in a change of 0.22 eV, against a bar of 0.40 and 0.17 for predicting no change", "a barrier's change between two nitrides or other such compounds on Si or Ge": "an error in a change of 0.36 eV, against a bar of 0.40 and 0.26 for predicting no change"}}, "notes": ["with one cell, the barrier is that of the arrangement found, and another search could give a different one", "every interface is clean and at 0 K; the search lets the outer 3 to 4 Å of each crystal mix, which for a reactive metal can take up most or all of the contact, as that may be only 11 Å thick", "the search is short and can miss the lowest arrangement, and the barriers have no image lowering or band bending", "the k-mesh is shifted to leave out the zone's centre, so states at a band's very edge aren't sampled; a negative barrier means that the Fermi level lies in the band, and its size is rough", "VASP supplied the band edges' small steps from the k-mesh to the true extrema, and the spin–orbit shift"], "caution": "Some of these results are doubtful; see the notes after them.", "electron_barrier_eV": 1.45, "hole_barrier_eV": 0.5, "hse06_band_gap_eV": 1.95, "interface_energy_J_per_m2": 1.06, "interface_energy_with_no_reservoir_J_per_m2": 1.74, "values_are": "means over the cells", "cells_without_a_result": 0, "barrier_standard_error_eV": 0.14, "barrier_standard_error_is": "from the 0.14 eV by which such a contact's cells usually scatter", "chemical_potentials_against_the_elements_eV": {"B": -0.48, "P": -0.48, "Pd": -0.52, "Si": -1.04}, "cells": [{"contact_face": "(10-11)", "contact_strains_percent": [-1.0, -3.0], "area_angstrom2": 41.1, "formula": "B36P40Pd27Si12", "electron_barrier_eV": 1.45, "hole_barrier_eV": 0.5, "interface_energy_J_per_m2": 1.06, "rough_electron_barriers_at_the_semiconductors_upper_and_lower_faces_from_the_field_in_its_middle_eV": [1.4, 1.5], "k_mesh": [6, 4, 1], "largest_force_eV_per_angstrom": 0.097, "relaxation_settled": true, "thickest_mixed_layer_angstrom": 0.0, "contact_atoms": 39, "contact_atoms_over_3.6_angstrom_from_the_semiconductors": 29, "structure_from_the_learned_potential": {"lattice_angstrom": [[-6.409, 0.0, 0.0], [-3.205, -6.409, 0.0], [0.758, 2.1, 36.085]], "species": ["Pd", "Pd", "Si", "Pd", "Si", "Si", "Pd", "Pd", "Pd", "Pd", "P", "P", "P", "P", "B", "B", "B", "B", "P", "P", "P", "P", "B", "B", "B", "B", "P", "P", "P", "P", "B", "B", "B", "B", "P", "P", "P", "P", "B", "B", "B", "B", "P", "P", "P", "P", "B", "B", "B", "B", "P", "P", "P", "P", "B", "B", "B", "B", "P", "P", "P", "P", "B", "B", "B", "B", "P", "P", "P", "P", "B", "B", "B", "B", "P", "P", "P", "P", "B", "B", "B", "B", "P", "P", "P", "P", "Pd", "Pd", "Pd", "Pd", "Si", "Si", "Pd", "Si", "Pd", "Pd", "Pd", "Pd", "Pd", "Si", "Si", "Pd", "Si", "Pd", "Pd", "Pd", "Pd", "Pd", "Si", "Si", "Pd", "Si", "Pd", "Pd", "Pd"], "cartesian_positions_angstrom": [[-5.351, -2.992, -14.59], [-4.118, -5.417, -14.341], [-6.5, -5.144, -13.806], [-2.552, -1.133, -13.534], [-6.532, -1.115, -13.426], [-3.251, -3.512, -13.077], [-7.354, -3.188, -12.468], [-8.502, -5.658, -12.379], [-4.75, -1.908, -11.964], [-4.94, -4.891, -11.751], [-4.822, -0.192, -10.273], [-1.564, -2.673, -10.221], [-1.615, -0.316, -10.162], [-4.812, -3.224, -10.132], [-3.169, -3.148, -9.099], [-3.228, -0.054, -9.094], [-6.398, -0.067, -9.084], [-6.422, -3.125, -9.056], [-3.171, -4.81, -8.013], [-6.437, -4.805, -8.008], [-3.226, -1.6, -7.891], [-6.385, -1.592, -7.867], [-4.804, -4.799, -6.864], [-8.009, -4.814, -6.825], [-1.604, -1.598, -6.78], [-4.802, -1.605, -6.747], [-4.806, -3.224, -5.67], [-1.605, -3.213, -5.672], [-1.602, 0.018, -5.681], [-4.802, 0.011, -5.659], [-3.206, -6.401, -4.535], [-6.403, -6.399, -4.532], [-6.411, -3.213, -4.535], [-3.204, -3.213, -4.532], [-3.205, -4.807, -3.399], [-6.409, -4.807, -3.399], [-6.409, -1.602, -3.399], [-3.205, -1.602, -3.399], [-4.807, -1.602, -2.266], [-1.602, -1.602, -2.266], [-4.807, -4.807, -2.266], [-8.012, -4.807, -2.266], [-4.807, 0.0, -1.133], [-1.602, 0.0, -1.133], [-4.807, -3.205, -1.133], [-1.602, -3.205, -1.133], [-3.205, -3.205, 0.0], [-6.409, -3.205, 0.0], [0.0, 0.0, 0.0], [-3.205, 0.0, 0.0], [-3.205, -1.602, 1.133], [-6.409, -1.602, 1.133], [-3.205, -4.807, 1.133], [-6.409, -4.807, 1.133], [-8.012, -4.807, 2.266], [-4.807, -4.807, 2.266], [-4.807, -1.602, 2.266], [-1.602, -1.602, 2.266], [-1.602, -3.205, 3.399], [-4.807, -3.205, 3.399], [-4.807, 0.0, 3.399], [-1.602, 0.0, 3.399], [-3.207, 0.002, 4.533], [0.002, -0.0, 4.533], [-3.202, -3.208, 4.534], [-6.412, -3.203, 4.536], [-6.405, -4.807, 5.673], [-3.21, -4.811, 5.673], [-3.207, -1.603, 5.664], [-6.41, -1.599, 5.673], [-8.011, -4.813, 6.793], [-1.61, -1.563, 6.8], [-4.802, -1.638, 6.804], [-4.808, -4.806, 6.824], [-1.613, -3.171, 7.878], [-4.791, -0.044, 7.909], [-4.815, -6.375, 7.996], [-4.816, -3.231, 7.997], [-6.362, -0.009, 9.06], [-3.153, -3.193, 9.076], [-6.49, -3.211, 9.07], [-6.449, -6.401, 9.137], [-2.789, -4.821, 10.122], [-6.434, -1.615, 10.202], [-6.897, -4.776, 10.22], [-3.185, -1.609, 10.25], [-4.86, -1.912, 11.8], [-1.56, -1.62, 11.964], [-3.967, -5.198, 12.073], [-6.544, -4.105, 12.513], [-2.447, -3.782, 13.043], [-5.773, -6.176, 13.406], [-8.227, -6.079, 13.652], [-5.742, -2.305, 14.038], [-3.342, -1.927, 14.164], [-4.538, -4.385, 14.712], [-0.854, -0.742, 14.91], [-7.614, -3.511, 15.23], [-6.522, -5.996, 15.843], [-8.901, -5.725, 16.041], [-2.468, -1.709, 16.507], [-5.028, -1.728, 16.5], [-5.658, -4.188, 17.084], [-3.291, -3.845, 17.219], [-4.422, -6.335, 17.724], [-7.211, -2.66, 18.023], [-7.625, -5.429, 18.372], [-3.301, -1.494, 18.912], [-5.665, -1.182, 19.078], [-2.435, -3.63, 19.535], [-5.056, -3.647, 19.503], [-5.672, -6.08, 20.148], [-3.327, -5.731, 20.262], [-1.119, -1.83, 20.866], [-7.217, -4.581, 21.102]]}, "structure_relaxed_in_r2scan": {"lattice_angstrom": [[-6.409, 0.0, 0.0], [-3.205, -6.409, 0.0], [0.725, 2.092, 36.084]], "species": ["Pd", "Pd", "Si", "Pd", "Si", "Si", "Pd", "Pd", "Pd", "Pd", "P", "P", "P", "P", "B", "B", "B", "B", "P", "P", "P", "P", "B", "B", "B", "B", "P", "P", "P", "P", "B", "B", "B", "B", "P", "P", "P", "P", "B", "B", "B", "B", "P", "P", "P", "P", "B", "B", "B", "B", "P", "P", "P", "P", "B", "B", "B", "B", "P", "P", "P", "P", "B", "B", "B", "B", "P", "P", "P", "P", "B", "B", "B", "B", "P", "P", "P", "P", "B", "B", "B", "B", "P", "P", "P", "P", "Pd", "Pd", "Pd", "Pd", "Si", "Si", "Pd", "Si", "Pd", "Pd", "Pd", "Pd", "Pd", "Si", "Si", "Pd", "Si", "Pd", "Pd", "Pd", "Pd", "Pd", "Si", "Si", "Pd", "Si", "Pd", "Pd", "Pd"], "cartesian_positions_angstrom": [[-5.359, -3.029, -14.604], [-4.12, -5.461, -14.322], [-6.482, -5.201, -13.804], [-2.572, -1.228, -13.654], [-6.542, -1.172, -13.469], [-3.278, -3.552, -13.094], [-7.404, -3.223, -12.472], [-8.462, -5.718, -12.421], [-4.758, -1.936, -11.97], [-4.971, -4.829, -11.77], [-4.826, -0.168, -10.263], [-1.561, -2.686, -10.232], [-1.614, -0.257, -10.163], [-4.808, -3.216, -10.101], [-3.161, -3.149, -9.099], [-3.234, -0.035, -9.096], [-6.398, -0.05, -9.08], [-6.43, -3.125, -9.054], [-3.167, -4.804, -8.001], [-6.437, -4.8, -7.994], [-3.219, -1.592, -7.9], [-6.397, -1.582, -7.869], [-4.803, -4.794, -6.861], [-8.009, -4.809, -6.819], [-1.608, -1.592, -6.775], [-4.803, -1.602, -6.758], [-4.806, -3.216, -5.672], [-1.605, -3.208, -5.67], [-1.602, 0.021, -5.68], [-4.802, 0.012, -5.661], [-3.207, -6.401, -4.534], [-6.404, -6.398, -4.531], [-6.41, -3.211, -4.534], [-3.205, -3.213, -4.532], [-3.205, -4.807, -3.399], [-6.409, -4.807, -3.399], [-6.409, -1.602, -3.399], [-3.205, -1.602, -3.399], [-4.807, -1.602, -2.266], [-1.602, -1.602, -2.266], [-4.807, -4.807, -2.266], [-8.012, -4.807, -2.266], [-4.807, 0.0, -1.133], [-1.602, 0.0, -1.133], [-4.807, -3.205, -1.133], [-1.602, -3.205, -1.133], [-3.205, -3.205, 0.0], [-6.409, -3.205, 0.0], [0.0, 0.0, 0.0], [-3.205, 0.0, 0.0], [-3.205, -1.602, 1.133], [-6.409, -1.602, 1.133], [-3.205, -4.807, 1.133], [-6.409, -4.807, 1.133], [-8.012, -4.807, 2.266], [-4.807, -4.807, 2.266], [-4.807, -1.602, 2.266], [-1.602, -1.602, 2.266], [-1.602, -3.205, 3.399], [-4.807, -3.205, 3.399], [-4.807, 0.0, 3.399], [-1.602, 0.0, 3.399], [-3.206, 0.003, 4.535], [0.002, 0.002, 4.535], [-3.201, -3.205, 4.537], [-6.411, -3.202, 4.539], [-6.404, -4.806, 5.673], [-3.204, -4.81, 5.673], [-3.204, -1.6, 5.665], [-6.407, -1.595, 5.672], [-8.008, -4.81, 6.798], [-1.607, -1.562, 6.801], [-4.8, -1.63, 6.808], [-4.803, -4.802, 6.824], [-1.606, -3.169, 7.882], [-4.787, -0.035, 7.919], [-4.812, -6.374, 7.989], [-4.807, -3.222, 7.988], [-6.366, -0.007, 9.07], [-3.146, -3.184, 9.082], [-6.473, -3.204, 9.068], [-6.438, -6.398, 9.139], [-2.796, -4.808, 10.125], [-6.431, -1.615, 10.197], [-6.856, -4.762, 10.217], [-3.183, -1.598, 10.257], [-4.881, -1.886, 11.828], [-1.551, -1.583, 11.995], [-4.019, -5.164, 12.046], [-6.536, -4.085, 12.534], [-2.456, -3.827, 13.064], [-5.785, -6.163, 13.435], [-8.249, -6.061, 13.663], [-5.697, -2.356, 14.089], [-3.326, -1.956, 14.151], [-4.524, -4.426, 14.719], [-0.836, -0.786, 14.912], [-7.596, -3.528, 15.268], [-6.531, -6.026, 15.819], [-8.906, -5.748, 16.051], [-2.463, -1.738, 16.488], [-5.022, -1.748, 16.512], [-5.683, -4.216, 17.099], [-3.31, -3.858, 17.211], [-4.424, -6.356, 17.666], [-7.225, -2.662, 18.045], [-7.652, -5.421, 18.336], [-3.301, -1.477, 18.875], [-5.662, -1.186, 19.068], [-2.468, -3.621, 19.537], [-5.054, -3.63, 19.499], [-5.699, -6.049, 20.082], [-3.348, -5.747, 20.207], [-1.14, -1.854, 20.871], [-7.267, -4.598, 21.061]]}}], "notes_on_the_results": {"notes": ["in cell 1 the two interfaces together are rich in the semiconductor's anions, as the search could choose among a face's endings and add atoms; a real contact with fewer to draw on could have another barrier", "the search could add or remove atoms at the chemical potentials given, as if from a reservoir, and the interface energy includes what that gained; had the two crystals been their only source, with pure elements left over, the same cells would give 1.74 J/m², or less if those elements reacted in turn"]}, "run_times": ["structure search with the learned potential PET-MAD (115 atoms): 723 s on 16 vCPUs (AMD EPYC).", "r²SCAN relaxation in our DFT code (115 atoms): 73 s on 16 vCPUs (Intel Xeon).", "r²SCAN single point in our DFT code (115 atoms): 428 s on 16 vCPUs (Intel Xeon)."]}